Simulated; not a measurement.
{"film": "amorphous In–Ga–Zn oxide (In:Ga:Zn = 1:1:4)", "defect": "one added H", "series": "Added H atoms in amorphous In–Ga–Zn oxide (In:Ga:Zn = 1:1:4), from site to site", "method": "Plane-wave PAW DFT in our DFT code, at the one k-point (¼, ¼, ¼) and at the film's own fixed lattice. r²SCAN found the structures, with the middle of a smooth cutoff at 330 eV in the searches and then at 540 eV. HSE06, DD-PBE0 and HISS are single points at those structures, at 510 eV. DD-PBE0 has 1/ε∞ = 0.272 of exact exchange, by the film's calculated ε∞, and HISS is a double range-separated hybrid. An even number of electrons was relaxed without spin, and then tested for a lower magnetic state in r²SCAN, but in the hybrids only at saddles with a narrow gap. \"HSE06, relaxed\" is no single point, but has each structure converged again in HSE06. At each charge DFT relaxed starting structures about the site, and for a full shell that stayed there a learned potential proposed more. The lowest form at the site was taken, which needn't be the lowest in the cell. Where hops were searched, it then settled, step by step, into any lower minimum that it reaches with its electrons kept, either over less than 0.2 eV or, if that minimum is no hop away, by a way no higher than its lowest hop. Values are for the settled form unless they say otherwise. H was searched throughout one sphere, of radius 3.5 Å about an O, so its forms lie at different places. At +1 it's a hydroxyl. At −1 it was searched as H⁻ on metal, and separately as a hydroxyl beside two electrons that metals trap within 4.2 Å of the H, and a level takes the lower of those in each method unless it says otherwise. That second search mostly began by drawing two metals together as the O between them made way. It had no learned potential, hops or settling, so how fast its form arises is unknown, and charge 0 wasn't started from it. A hop moves an O or H by over 1.5 Å to another site, or changes what an H is bonded to. It keeps any trapped electrons at every minimum and saddle on its way, and in r²SCAN has a barrier back of at least 0.15 eV. Its barrier is r²SCAN's highest saddle over the start, with no zero-point energy or correction for images. Where it has several, those within 0.1 eV of that one were tested too, and some lower ones, as where its prefactor is large. Its rate adds the waiting time over any of them that lengthens the wait by a quarter or more in some method. An untested one may still be the slowest. A rate is along that one way, and counts no time in any minimum but the start. A hop's end may fall further. A single hop may be undone, so these aren't the activation energies of diffusion. Climbing-image nudged elastic bands (NEBs) ran towards the likeliest neighbouring minima. A saddle was sought at each hump, and any that converged was relaxed down both sides, until saddles, or NEBs with no hump, joined the two ends, or a few rounds had run. The lowest hops found are given, with each sort of end in turn. Rates are from harmonic transition-state theory with quantum modes and no thermal expansion, times Skodje and Truhlar's tunnelling factor for a parabolic barrier. A prefactor is one saddle's rate divided by exp(−barrier/kT), so it includes the zero-point energy, which the barrier leaves out. Every method's rate has r²SCAN's prefactor, in which any other mode within 15 cm⁻¹ of zero counts as 15. The modes are the whole cell's, at the lower cutoff. Structures and charges are r²SCAN's. In, Ga and Zn count as bonded to O within 2.65, 2.35 and 2.5 Å, and to H within 2.45, 2.2 and 2.25. A bond to O is broken or made if it passes that by 0.15 Å on both sides. Coordinates are in Å from the O, the vacant site, the H or the middle of two H.", "film's_making": "The film is modelled by 6 cubic, periodic and stoichiometric cells of 156 atoms, with no surface and no hydrogen of their own. A learned potential cooled each from a melt, at 10 K/ps from 1,900 to 700 K, at no pressure. 2 more of this film's cells were dropped for beginning to crystallise. r²SCAN relaxed the cells to zero pressure, though a cube keeps a shear stress of about 1 GPa, and aged them: it put a vacancy (neutral, and +2) or a proton at each O, or a hydride beside each metal atom, relaxed, undid that and relaxed again, and kept any form that was over 0.04 eV lower with no O–O or metal–metal bond. A wider search can still find lower ones. A sputtered or ALD film isn't made so, and its structure may differ.", "known_errors": "At 34 sites r²SCAN's search was repeated with twice the effort and another seed. Of their 50 lowest barriers, 37 stayed within 0.05 eV. The rest moved by a median of 24%, and three several-fold, mostly as the defect began in another form. At the full cutoff and with opposite finite differences, 12 hops' r²SCAN prefactors moved by 0.08 of a decade (root mean square; 20%), but the harmonic approximation itself wasn't tested. Converged again in cells eight times as large, in r²SCAN at the lower cutoff, 61 barriers moved by 0.10 eV (root mean square; 12% of their mean), and most where the defect rearranges the film widely. Nine more had saddles whose filled level lay over r²SCAN's conduction edge or within 0.3 eV of it, and at least four of those ionised. Even with their electrons kept at the defect, the nine fell by 25% on average (17% in HSE06 at those structures), and two by over 75%. At the same structures, 31 r²SCAN barriers differed in VASP by 0.05 eV (root mean square; 6%). Against the RPA at the same structures, 36 barriers of defects with H were on average 12% lower in r²SCAN, and 7 to 8% in HSE06 and DD-PBE0, while HISS's scattered by 12%. For 24 of bare vacancies, the root mean square difference was 5% in HSE06 and DD-PBE0, 10% in r²SCAN and 14% in HISS. ", "lab_check": "We found no measurement of single hops in a film, or of H⁻'s, so only H⁺'s long-range diffusion was tested. For H⁺ in crystalline In₂O₃, HSE06's diffusivity at 450 °C was 6 times the measured one, within our bar of 30 times, but its activation energy was 44% (0.21 eV) too high, which misses our bar of 25%. In amorphous InGaZnO₄, HSE06's diffusivity (a geometric mean of eight cells) was off from four measured ones by a factor of 12 (from the logarithms' root mean square), within the bar of 30, being about 12 times too low at 100 °C and 19 times too high at 400. Its activation energy was 54% (0.44 eV) over the slope through those four, which misses the bar of 25%, and the other methods' were 46 to 68% over. The search was widened after the first comparison, in which HSE06 had a factor of 14 and 61%. The four are from one study, by way of a later paper's figure, of films rich in H whose ratio we took to be 1:1:1, and don't lie on one line: deuterium's slope up to 200 °C is 0.89 eV, and H's from 300 °C is 1.29. In crystalline ZnO, where we set no bar as measured slopes disagree, HSE06's diffusivity at 300 °C was about 85 times two measured ones, which traps may lower. Models of films' anneals and transistors' drift that were built on like calculations have missed their tests against measurements.", "cell": {"atoms": "In12 Ga12 Zn48 O84", "side_Å": 12.52, "film's_density_g/cm³": 5.7}, "site": "cell 4, site 118, an O that was chosen at random, apart from its cell's others", "charges": [{"charge": "+1", "start": {"hydrogen_is": "a hydroxyl", "hydrogen": [{"nearest_O_Å": 0.98, "next_O_Å": 2.08, "between_those_O_Å": 3.06, "nearest_O's_metals": "Zn at 1.96 Å (4 O), Zn at 2.01 Å (4 O), In at 2.36 Å (5 O)", "Bader_charge_e": 0.59}]}, "search": "18 relaxations at neighbouring places, 27 NEBs and 32 saddles", "hops": [{"hop": "the proton moves to another O", "saddles_on_the_way": 1, "H_moves_Å": [0.58], "film's_change": {"furthest_move": "O by 0.71 Å", "move_over_0.5_Å": "2 O and 1 Zn", "bonds_broken": "2 Zn–O"}, "saddle": {"its_unstable_mode_moves_most": "H", "hydrogen": [{"nearest_O_Å": 1.151, "next_O_Å": 1.31, "between_those_O_Å": 2.46, "nearest_O's_metals": "Zn at 1.92 Å (4 O), Zn at 1.99 Å (4 O), In at 2.25 Å (5 O)", "Bader_charge_e": 0.61}], "atoms_within_3.5_Å_of_the_moving_H_xyz": "H 0.00 0.00 0.00; O 0.52 0.56 0.86; O -0.59 -0.65 -0.98; Zn -0.43 -2.35 0.06; Zn 0.14 2.36 0.31; Zn 2.44 0.17 0.57; Zn 0.89 -0.69 -2.27; Zn -2.37 0.32 -0.90; O -1.40 -1.62 1.56; In -0.78 0.03 2.62; O -1.52 2.22 -0.75; O 2.56 -0.78 -1.18; Zn -0.81 1.98 -2.55", "imaginary_wavenumber_cm⁻¹": 424}, "end": {"hydrogen_is": "a hydroxyl", "hydrogen": [{"nearest_O_Å": 1.009, "next_O_Å": 1.65, "between_those_O_Å": 2.65, "nearest_O's_metals": "Zn at 2.01 Å (4 O), Zn at 2.08 Å (4 O), Zn at 2.13 Å (5 O)", "Bader_charge_e": 0.61}]}, "end_over_the_start_eV": {"r²SCAN": 0.06, "HSE06": 0.05, "DD-PBE0": 0.06, "HISS": 0.08, "HSE06, relaxed": 0.04}, "barrier_eV": {"r²SCAN": 0.23, "HSE06": 0.25, "DD-PBE0": 0.27, "HISS": 0.34, "HSE06, relaxed": 0.25}, "barrier's_range_across_methods": {"eV": 0.11, "percent_of_their_mean": 40}, "repeats": [{"method": "r²SCAN in VASP 6.6.1, with its usual PAW potentials (In_d, Ga_d, Zn, O and H), at 600 eV and at the same k-point and structures. Where a filled level lies within 0.5 eV of the conduction edge, the lower of a singlet and a triplet is taken. A charged cell's PBEsol start warns of BRMIX, as it begins from neutral atoms.", "barrier_eV": 0.21}], "zero-point_change_eV": -0.11, "rates": {"100 °C": {"prefactor_THz": 38.0, "log10_of_the_rate_per_second": {"r²SCAN": 10.4, "HSE06": 10.2, "DD-PBE0": 9.9, "HISS": 9.0, "HSE06, relaxed": 10.2}, "range_in_decades": 1.4, "H's_rate_over_D's": 3.1}, "250 °C": {"prefactor_THz": 14.0, "log10_of_the_rate_per_second": {"r²SCAN": 10.9, "HSE06": 10.7, "DD-PBE0": 10.6, "HISS": 9.9, "HSE06, relaxed": 10.7}, "range_in_decades": 1.0, "H's_rate_over_D's": 2.3}, "400 °C": {"prefactor_THz": 8.4, "log10_of_the_rate_per_second": {"r²SCAN": 11.2, "HSE06": 11.1, "DD-PBE0": 10.9, "HISS": 10.4, "HSE06, relaxed": 11.0}, "range_in_decades": 0.8, "H's_rate_over_D's": 1.9}}}, {"hop": "the proton moves to another O", "saddles_on_the_way": 1, "H_moves_Å": [1.52], "film's_change": {"furthest_move": "Zn by 0.54 Å", "move_over_0.5_Å": "1 Zn", "bonds_broken": "1 Zn–O", "bonds_made": "1 Zn–O"}, "saddle": {"its_unstable_mode_moves_most": "H", "hydrogen": [{"nearest_O_Å": 1.16, "next_O_Å": 1.31, "between_those_O_Å": 2.4, "nearest_O's_metals": "Zn at 2.05 Å (4 O), Zn at 2.05 Å (4 O), In at 2.17 Å (5 O)", "Bader_charge_e": 0.6}], "atoms_within_3.5_Å_of_the_moving_H_xyz": "H 0.00 0.00 0.00; O -0.86 -0.74 0.26; O 0.95 0.85 0.31; In -0.35 0.33 2.09; Zn -0.01 -2.07 -1.04; O -0.40 -0.68 -2.37; Zn -1.91 0.53 -1.62; Zn 0.57 2.56 -0.42; Zn 2.80 0.43 -0.15; O -1.08 2.41 -1.49; Zn -2.81 -0.97 0.83; Zn 1.37 -0.41 -3.11; O 0.62 -1.10 3.19; O 1.58 -3.04 -0.58", "imaginary_wavenumber_cm⁻¹": 832}, "end": {"hydrogen_is": "a hydroxyl", "hydrogen": [{"nearest_O_Å": 0.979, "next_O_Å": 1.89, "between_those_O_Å": 2.66, "nearest_O's_metals": "Zn at 2.03 Å (4 O), Zn at 2.14 Å (4 O), In at 2.18 Å (5 O)", "Bader_charge_e": 0.57}]}, "end_over_the_start_eV": {"r²SCAN": 0.36, "HSE06": 0.38, "DD-PBE0": 0.39, "HISS": 0.42, "HSE06, relaxed": 0.38}, "barrier_eV": {"r²SCAN": 0.59, "HSE06": 0.6, "DD-PBE0": 0.62, "HISS": 0.68, "HSE06, relaxed": 0.6}, "barrier's_range_across_methods": {"eV": 0.09, "percent_of_their_mean": 15}, "zero-point_change_eV": -0.13, "rates": {"100 °C": {"prefactor_THz": 170.0, "log10_of_the_rate_per_second": {"r²SCAN": 6.3, "HSE06": 6.1, "DD-PBE0": 5.9, "HISS": 5.1, "HSE06, relaxed": 6.1}, "range_in_decades": 1.2, "H's_rate_over_D's": 4.4}, "250 °C": {"prefactor_THz": 50.0, "log10_of_the_rate_per_second": {"r²SCAN": 8.0, "HSE06": 7.9, "DD-PBE0": 7.8, "HISS": 7.2, "HSE06, relaxed": 7.9}, "range_in_decades": 0.9, "H's_rate_over_D's": 2.9}, "400 °C": {"prefactor_THz": 27.0, "log10_of_the_rate_per_second": {"r²SCAN": 9.0, "HSE06": 8.9, "DD-PBE0": 8.8, "HISS": 8.4, "HSE06, relaxed": 8.9}, "range_in_decades": 0.7, "H's_rate_over_D's": 2.3}}}, {"hop": "the proton moves to another O", "saddles_on_the_way": 2, "at_the_highest": "H turns on its O", "H_moves_Å": [3.11], "film's_change": {"furthest_move": "O by 0.51 Å", "move_over_0.5_Å": "1 O"}, "saddle": {"its_unstable_mode_moves_most": "H", "hydrogen": [{"nearest_O_Å": 0.956, "next_O_Å": 2.43, "between_those_O_Å": 2.94, "nearest_O's_metals": "Zn at 1.88 Å (4 O), Zn at 1.92 Å (4 O)", "Bader_charge_e": 0.54}], "atoms_within_3.5_Å_of_the_moving_H_xyz": "H 0.00 0.00 0.00; O 0.32 0.37 -0.82; Zn 2.13 -0.22 -1.07; In -1.76 -0.43 1.61; O -2.01 -1.34 -0.28; Zn -0.34 2.07 -1.27; O -1.14 1.47 1.82; O 2.48 -1.18 0.67; O -0.40 -1.75 2.42; Zn -0.97 -2.55 -1.51; Zn -2.56 -0.12 -1.88; In 1.65 -1.34 2.65", "imaginary_wavenumber_cm⁻¹": 462}, "end": {"hydrogen_is": "a hydroxyl", "hydrogen": [{"nearest_O_Å": 0.992, "next_O_Å": 1.81, "between_those_O_Å": 2.6, "nearest_O's_metals": "Zn at 2.01 Å (5 O), In at 2.21 Å (5 O), In at 2.30 Å (6 O)", "Bader_charge_e": 0.6}]}, "end_over_the_start_eV": {"r²SCAN": 0.45, "HSE06": 0.47, "DD-PBE0": 0.48, "HISS": 0.51, "HSE06, relaxed": 0.46}, "barrier_eV": {"r²SCAN": 0.72, "HSE06": 0.71, "DD-PBE0": 0.72, "HISS": 0.7, "HSE06, relaxed": 0.71}, "barrier's_range_across_methods": {"eV": 0.02, "percent_of_their_mean": 3}, "zero-point_change_eV": -0.01, "other_saddles_that_slow_it": [{"over_r²SCAN's_highest_eV": {"r²SCAN": -0.12, "HSE06": -0.09, "DD-PBE0": -0.07, "HISS": 0.03}, "imaginary_wavenumber_cm⁻¹": 1010, "zero-point_change_eV": -0.12, "prefactor_THz": {"100 °C": 91.0, "250 °C": 31.0, "400 °C": 18.0}}], "rates": {"100 °C": {"prefactor_THz": 4.1, "log10_of_the_rate_per_second": {"r²SCAN": 2.9, "HSE06": 3.0, "DD-PBE0": 2.9, "HISS": 3.1, "HSE06, relaxed": 3.0}, "range_in_decades": 0.2, "H's_rate_over_D's": 1.6}, "250 °C": {"prefactor_THz": 4.1, "log10_of_the_rate_per_second": {"r²SCAN": 5.7, "HSE06": 5.7, "DD-PBE0": 5.7, "HISS": 5.8, "HSE06, relaxed": 5.8}, "range_in_decades": 0.1, "H's_rate_over_D's": 1.4}, "400 °C": {"prefactor_THz": 4.2, "log10_of_the_rate_per_second": {"r²SCAN": 7.2, "HSE06": 7.3, "DD-PBE0": 7.2, "HISS": 7.2, "HSE06, relaxed": 7.3}, "range_in_decades": 0.1, "H's_rate_over_D's": 1.4}}, "notes": ["Its rates, and H's over D's (in r²SCAN), count the other saddle given too, while the barrier and the prefactor beside them are those of r²SCAN's highest alone. A height over it is from single points at both saddles, as the search left them, with spin tested only at a narrow gap. Relaxed HSE06 takes HSE06's."]}]}, {"charge": "−1", "start": {"hydrogen_is": "H on metal", "hydrogen": [{"nearest_O_Å": 2.454, "its_metals": "In at 1.77 Å (5 O)", "Bader_charge_e": -0.41}]}, "search": "22 relaxations at neighbouring places, 13 NEBs and 16 saddles", "ionising": "It can give electrons to the conduction band, as it becomes a hydroxyl. In r²SCAN the lowest such way found has its top 0.76 eV over the start. That is only an upper bound, and has no rate, since the band lies well over its true edge at this k-point.", "hops": [{"hop": "H moves among the metals", "saddles_on_the_way": 1, "H_moves_Å": [2.96], "film's_change": {"furthest_move": "O by 1.27 Å", "move_over_0.5_Å": "2 O and 1 Zn", "bonds_broken": "1 In–O and 1 Zn–O", "bonds_made": "1 In–O and 3 Zn–O"}, "saddle": {"its_unstable_mode_moves_most": "H", "hydrogen": [{"nearest_O_Å": 2.338, "its_metals": "In at 1.84 Å (5 O), In at 2.21 Å (6 O), In at 2.42 Å (5 O)", "Bader_charge_e": -0.42}], "atoms_within_3.5_Å_of_the_moving_H_xyz": "H 0.00 0.00 0.00; In -1.20 0.45 -1.32; In 0.58 -2.07 -0.52; O -1.34 1.84 0.54; In -1.21 0.42 2.05; O 2.22 -0.90 0.43; O -1.61 -1.70 -0.67; O 1.22 -0.58 -2.16; Ga 2.01 0.57 1.58; O 0.76 -0.15 2.72; O 1.58 2.22 0.92; Zn 2.88 -0.17 -1.23; O 0.19 -2.82 1.71; Zn -0.01 3.27 0.62", "imaginary_wavenumber_cm⁻¹": 156}, "end": {"hydrogen_is": "H on metal", "hydrogen": [{"nearest_O_Å": 2.287, "its_metals": "In at 1.80 Å (5 O), In at 2.10 Å (6 O), In at 2.37 Å (6 O)", "Bader_charge_e": -0.43}]}, "end_over_the_start_eV": {"r²SCAN": 0.46, "HSE06": 0.51, "DD-PBE0": 0.54, "HISS": 0.67, "HSE06, relaxed": 0.52}, "barrier_eV": {"r²SCAN": 0.71, "HSE06": 0.74, "DD-PBE0": 0.76, "HISS": 0.86, "HSE06, relaxed": 0.75}, "barrier's_range_across_methods": {"eV": 0.14, "percent_of_their_mean": 19}, "repeats": [{"method": "r²SCAN in VASP 6.6.1, with its usual PAW potentials (In_d, Ga_d, Zn, O and H), at 600 eV and at the same k-point and structures. Where a filled level lies within 0.5 eV of the conduction edge, the lower of a singlet and a triplet is taken. A charged cell's PBEsol start warns of BRMIX, as it begins from neutral atoms.", "barrier_eV": 0.7}], "zero-point_change_eV": -0.03, "rates": {"100 °C": {"prefactor_THz": 4.7, "log10_of_the_rate_per_second": {"r²SCAN": 3.0, "HSE06": 2.6, "DD-PBE0": 2.4, "HISS": 1.1, "HSE06, relaxed": 2.6}, "range_in_decades": 2.0, "H's_rate_over_D's": 1.1}, "250 °C": {"prefactor_THz": 4.2, "log10_of_the_rate_per_second": {"r²SCAN": 5.7, "HSE06": 5.5, "DD-PBE0": 5.3, "HISS": 4.4, "HSE06, relaxed": 5.4}, "range_in_decades": 1.4, "H's_rate_over_D's": 1.1}, "400 °C": {"prefactor_THz": 4.0, "log10_of_the_rate_per_second": {"r²SCAN": 7.3, "HSE06": 7.0, "DD-PBE0": 6.9, "HISS": 6.2, "HSE06, relaxed": 7.0}, "range_in_decades": 1.1, "H's_rate_over_D's": 1.1}}}, {"hop": "from H on metal to a hydroxyl", "saddles_on_the_way": 2, "H_moves_Å": [4.19], "film's_change": {"furthest_move": "O by 1.86 Å", "move_over_0.5_Å": "3 O and 2 Zn", "bonds_broken": "1 In–O, 1 Ga–O and 2 Zn–O", "bonds_made": "1 Ga–O and 1 Zn–O"}, "saddle": {"its_unstable_mode_moves_most": "H", "hydrogen": [{"nearest_O_Å": 1.413, "next_O_Å": 2.68, "between_those_O_Å": 2.91, "nearest_O's_metals": "Ga at 1.94 Å (4 O), Zn at 2.04 Å (4 O), In at 2.34 Å (6 O)", "its_metals": "In at 1.78 Å (4 O), Ga at 2.12 Å (4 O)", "Bader_charge_e": -0.01}], "atoms_within_3.5_Å_of_the_moving_H_xyz": "H 0.00 0.00 0.00; O -0.34 -0.38 -1.31; In -0.30 1.15 1.32; Ga 1.48 0.24 -1.50; Zn -1.12 -2.07 -0.47; O 0.65 -2.59 0.31; O -0.69 2.54 -0.54; O -0.70 -0.81 2.73; O 2.80 0.81 -0.44; In -1.10 1.54 -2.42; In 1.19 -1.75 2.32; O -2.43 1.57 1.43; O 1.19 1.72 -2.62; O 1.85 -1.25 -2.58", "imaginary_wavenumber_cm⁻¹": 949}, "end": {"hydrogen_is": "a hydroxyl", "hydrogen": [{"nearest_O_Å": 0.975, "next_O_Å": 1.99, "between_those_O_Å": 2.93, "nearest_O's_metals": "Zn at 1.93 Å (4 O), In at 2.36 Å (5 O), In at 2.63 Å (6 O)", "Bader_charge_e": 0.57}], "trapped_electrons": {"of_the_highest_filled_level": "Ga with 3 O has 23% (and gains 0.69 e), In with 5 O has 14% (and gains 0.42 e)", "closest_of_those_metals": "Ga–In at 2.80 Å, against 3.01 in the perfect film"}}, "end_over_the_start_eV": {"r²SCAN": -0.01, "HSE06": -0.01, "DD-PBE0": 0.03, "HISS": 0.23, "HSE06, relaxed": -0.01}, "barrier_eV": {"r²SCAN": 1.27, "HSE06": 1.3, "DD-PBE0": 1.35, "HISS": 1.55, "HSE06, relaxed": 1.31}, "barrier's_range_across_methods": {"eV": 0.28, "percent_of_their_mean": 21}, "zero-point_change_eV": -0.08, "rates": {"100 °C": {"prefactor_THz": 48.0, "log10_of_the_rate_per_second": {"r²SCAN": -3.5, "HSE06": -3.9, "DD-PBE0": -4.5, "HISS": -7.3, "HSE06, relaxed": -4.0}, "range_in_decades": 3.8, "H's_rate_over_D's": 2.2}, "250 °C": {"prefactor_THz": 24.0, "log10_of_the_rate_per_second": {"r²SCAN": 1.2, "HSE06": 0.9, "DD-PBE0": 0.4, "HISS": -1.6, "HSE06, relaxed": 0.8}, "range_in_decades": 2.7, "H's_rate_over_D's": 1.7}, "400 °C": {"prefactor_THz": 18.0, "log10_of_the_rate_per_second": {"r²SCAN": 3.8, "HSE06": 3.5, "DD-PBE0": 3.2, "HISS": 1.6, "HSE06, relaxed": 3.5}, "range_in_decades": 2.1, "H's_rate_over_D's": 1.6}}}]}], "note_on_the_runs": "A run of rough relaxations has up to four, with the time of all and the steps of the longest.", "run_times": ["rough r²SCAN relaxations of a search, in our DFT code, 11 runs (157 atoms): 96 to 413 s each on 8 vCPUs (AMD EPYC).", "rough r²SCAN bands, with their saddles and descents, in our DFT code, 40 runs (157 atoms): 90 to 1,821 s each on 8 vCPUs (AMD EPYC, Intel Xeon).", "r²SCAN saddle search and single point, in our DFT code, 6 runs (157 atoms): 242 to 337 s each on 8 vCPUs (AMD EPYC).", "single points in HSE06, DD-PBE0, HISS, with the search for lower states, in our DFT code, 10 runs (157 atoms): 35 to 52 s each on one H200.", "HSE06 saddle search and single point, in our DFT code, 5 runs (157 atoms): 25 to 36 s each on one H200.", "r²SCAN relaxation and single point, in our DFT code, 5 runs (157 atoms): 200 to 248 s each on 8 vCPUs (AMD EPYC).", "HSE06 relaxation and single point, in our DFT code, 5 runs (157 atoms): 19 to 32 s each on one H200.", "the whole cell's rough r²SCAN force constants, by finite differences, in our DFT code, 7 runs (157 atoms): 152 to 194 s each on one H200.", "the whole cell's rough r²SCAN force constants, by finite differences, in our DFT code (157 atoms): 173 s on one H100.", "single points in r²SCAN, HSE06, DD-PBE0, HISS, with the search for lower states, in our DFT code, 2 runs (157 atoms): 53 to 60 s each on one H100."]}